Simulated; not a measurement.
{"formula": "La6Au5Sn", "space_group": "Cmmm", "property": "Mössbauer parameters", "of": {"nucleus": "119Sn"}, "method": {"name": "r²SCAN", "program": "dft", "known_error": "In our tests its isomer shifts missed 27 measured ones by 0.12 mm/s on average, and its splittings were typically a quarter off, and too large for tin(II)."}, "notes": ["The parameters are for atoms at rest. Velocities are for the γ ray of 23.87 keV. The splitting has the sign of eQVzz, for the excited level's tabulated quadrupole moment Q of −132 mb (Stone, IAEA, INDC(NDS)-0833, 2021).", "The isomer shift is against CaSnO₃ or SnO₂, from the density at the nucleus by a straight line that is fitted to the measured shifts of 27 sites. How well it ranks similar crystals hasn't been tested.", "Spin–orbit coupling is left out, which can move the gradients at and beside Au and Sn. In our tests it moved some heavy elements' by next to nothing, and Bi's in Bi₂Se₃ by over half."], "structure": {"cell": {"a": 5.336, "b": 16.141, "c": 7.662}, "sites": [["La", "4k", 0, 0, 0.239], ["La", "8n", 0, 0.3287, 0.2495], ["Au", "2b", 0.5, 0, 0], ["Au", "4i", 0, 0.167, 0], ["Au", "4j", 0, 0.1591, 0.5], ["Sn", "2c", 0.5, 0, 0.5]], "relaxed_in": "r²SCAN", "starting_structure": "a calculated one from the Alexandria database"}, "values": {"sites": {"Sn": {"isomer_shift_mm_per_s": 2.04, "quadrupole_splitting_mm_per_s": 0.33, "Vzz_1e21_V_per_m2": -3.9, "asymmetry": 0.37, "Vzz_axis": "along c"}}}, "ground_state": {"method": "r²SCAN", "program": "dft", "energy_above_hull_meV_per_atom": 76, "magnetic_order": "none"}, "notes_on_the_results": {"notes": ["By Löwdin's projections, Sn's valence shell holds 1.41 s and 3.10 p electrons, of which the p orbital along the axis of Vzz holds 1.05 electrons, and the two across it 1.03 each on average. These counts move charge from anions to cations, so they compare only between sites with like neighbours, and to about 0.03 electron. In our tests an imbalance of under 0.2 electron followed the gradient poorly. In a few test crystals an s electron was worth about +3.6 mm/s of shift, and a p electron −0.4."]}, "run_times": {"this_property": ["r²SCAN single point with electric field gradients, 2 runs (12 atoms): 13 s (270 k-points) and 24 s (560 k-points) on 16 vCPUs (AMD EPYC).", "r²SCAN single point (12 atoms, 270 k-points): 19 s on 16 vCPUs (AMD EPYC).", "Together these used 15 vCPU-minutes."]}}